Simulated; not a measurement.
{"formula": "Sn2SiS4", "space_group": "Cm", "property": "band gap", "method": {"name": "HSE06, without phonons or spin–orbit coupling, but for the values that name the coupling", "program": "dft", "known_error": "In our tests on 150 semiconductors to which it gave 1 to 4 eV, HSE06 missed the measured gap by 0.3 eV on average, and was up to about 1 eV too narrow in ionic ones."}, "notes": ["HSE06's band edges were sought on its k-mesh, at points where the ground state's bands lie at or near their edges, and where its own levels pointed to a narrower gap. So a place that symmetry doesn't fix is usually taken from those bands, and is only rough.", "The change that spin–orbit coupling makes to the gap is from HSE06 made self-consistent with it.", "Coordinates of k are in the reciprocal axes of the conventional cell."], "values": {"band_gap_eV": 1.42, "gap_type": "indirect", "valence_top_at": "zone-boundary point k = (1, 0, 0)", "conduction_bottom_at": "near k = (0.16, 0, 0.27)", "least_direct_gap_eV": 2.27, "least_direct_gap_at": "Γ", "band_gap_with_spin_orbit_eV": 1.4, "least_direct_gap_with_spin_orbit_eV": 2.26}, "measured": ["Measured on SiSn2S4 (monoclinic, P21/c): band gap 2.0 eV."], "structure": {"cell": {"a": 8.311, "b": 7.556, "c": 5.852, "beta": 111.64}, "sites": [["Sn", "4b", 0, 0.2307, 0], ["Si", "2a", 0.4016, 0, 0.5425], ["S", "2a", 0.2609, 0, 0.7834], ["S", "2a", 0.6582, 0, 0.8257], ["S", "4b", 0.3585, 0.2442, 0.3571]], "relaxed_in": "r²SCAN+rVV10", "starting_structure": "a calculated one from the Alexandria database"}, "ground_state": {"method": "r²SCAN+rVV10", "program": "dft", "energy_above_hull_meV_per_atom": 106, "band_gap_eV": 1.03, "band_gap_with_spin_orbit_eV": 1.01, "magnetic_order": "none"}, "notes_on_the_results": {"notes": ["The remaining notes are on the crystal's structure and ground state.", "Another structure of this formula, one built by analogy with a form of Pb₂SiSe₄, in space group P2_1/c, lies 102 meV per atom below the crystal."]}, "run_times": {"this_property": ["HSE06 single point with band energies, 2 runs (7 atoms): 11 s (3×3×3 k-mesh, bands at 3 k-points) and 18 s (100 k-points, bands at 4 k-points) on 16 vCPUs (Intel Xeon).", "HSE06+SOC single point with band energies (7 atoms, 3×3×3 k-mesh, bands at 3 k-points): 80 s on 16 vCPUs (Intel Xeon).", "Together these used 29 vCPU-minutes."]}}